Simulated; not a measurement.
{"formula": "Al2VBr8", "space_group": "C2/m", "property": "band gap", "method": {"name": "HSE06, without phonons or spin–orbit coupling", "program": "dft", "known_error": "In our tests on 44 magnetic insulators of 3d metals, HSE06 missed the measured gap, mostly an edge of absorption, by 0.7 eV on average, and was usually too wide."}, "notes": ["Whether the gap is direct is judged in the zone of the magnetic cell, which is twice as large as the crystal's primitive cell and folds its bands.", "Excitations within a partly filled d shell can absorb light far below this gap.", "The remaining notes are on the crystal's structure and ground state.", "r²SCAN+U+rVV10 can choose the wrong magnetic order, or give one to a crystal that really has none."], "caution": "The crystal's structure or ground state is in some doubt; see the notes after the results.", "structure": {"cell": {"a": 13.254, "b": 8.034, "c": 6.258, "beta": 93.37}, "sites": [["Al", "4i", 0.1754, 0, 0.6249], ["V", "2a", 0, 0, 0], ["Br", "4i", 0.1708, 0, 0.252], ["Br", "4i", 0.3406, 0, 0.7366], ["Br", "8j", 0.0857, 0.2244, 0.7585]], "relaxed_in": "r²SCAN+U+rVV10 (U = 1 eV on V)", "starting_structure": "a calculated one from the Open Quantum Materials Database"}, "values": {"band_gap_eV": 4.13, "gap_type": "indirect, but nearly direct", "least_direct_gap_eV": 4.15, "sizes_of_the_largest_moments_within_atomic_spheres_μB": {"V": 2.59}}, "ground_state": {"method": "r²SCAN+U+rVV10", "program": "dft", "energy_above_hull_meV_per_atom": 7, "band_gap_eV": 3.18, "magnetic_order": "antiferromagnetic"}, "notes_on_the_results": {"notes": ["The remaining notes are on the crystal's structure and ground state.", "The crystal's relaxation moved far from the starting structure.", "The crystal lies 7 meV per atom above another structure of this formula, one built by analogy with a form of Al₂VCl₈, in space group C2/c."]}, "run_times": {"this_property": ["HSE06 single point with band energies (22 atoms, 12 k-points, bands at 4 k-points, spin-polarised): 49 s on 32 vCPUs (Intel Xeon)."]}}